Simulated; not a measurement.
{"property": "hyperfine couplings of a paramagnetic defect, as ESR and ENDOR would see them", "host": "bixbyite Y₂O₃", "formula": "Y2O3", "defect": "Zr on a site of Y next to an interstitial O", "symbol": "Zr_Y–O_i", "charge": -2, "spin_S": "1/2", "lies_on": "site 2 of Y's 2 kinds (6 O at a mean 2.28 Å in the crystal)", "method": "Every coupling is calculated by DFT, and not measured, in the plane-wave PAW program VASP 6.6.1 (a patched build), with the tensors as in Szász, Hornos, Marsman and Gali (Phys. Rev. B 88, 075202). Each is under its method's name: the screened hybrid HSE06; DD-PBE0, an unscreened hybrid with a share of 1/ε∞ = 0.267 of exact exchange (with ε∞ from r²SCAN in our DFT code); the meta-GGA r²SCAN; or the GGA PBEsol. With less exact exchange a trapped carrier tends to spread further. The cell has 160 sites, on r²SCAN's lattice from our DFT code, with the Γ point alone, a cutoff of 400 eV and the PAW files O, Y_sv and Zr_sv_GW. The starting structure and the spin came from an earlier search over sites, shapes and spins, in r²SCAN and HSE06 in our DFT code. HSE06 relaxed it at that spin, aiming at forces under 0.05 eV/Å. Each method was then made self-consistent at that one structure and spin, from HSE06's orbitals. The contact term includes VASP's perturbative term for the core's polarisation at O, which VASP finds with a GGA's potential in every method. It leaves out the frozen core's polarisation at Y and Zr. The calculation is scalar-relativistic, with no spin–orbit coupling, and so has no g shift and no orbital term. It has no vibrations either. Nuclear spins, moments and abundances are from EasySpin's table, after Stone (IAEA INDC(NDS)-0658 and 0650).", "lab_check": "Couplings of a host's own d metal, or of a guest like it, with spin in its d shell are hardly checked, and may be as poor as those of other transition metals. For transition-metal guests' own nuclei, the method missed its check against 28 measured couplings: HSE06's median error in a coupling's size was 39%, with 8 within 30%. DD-PBE0's was 39%, r²SCAN's 51% and PBEsol's 48%. Even the 16 d³ and d⁵ ions of V to Fe, which have little orbital moment, were all too small in size in HSE06, by 30 to 57%. The 5 d⁷ and d⁸ ions of Co, Ni and Cu, whose orbital term is left out, were all too large, by 15 to 216%. For nuclei other than transition-metal guests' own, the method passed its check against 73 measured couplings of 45 centres: HSE06's median error in a coupling's size was 7%, with 65 within 30%. DD-PBE0's was 7%, r²SCAN's 10% and PBEsol's 19%. HSE06's median error in 16 measured quadrupole couplings' sizes was 8%, and 58 of 71 centres had the point group of their source's model. Signs weren't checked, and many of the measured values were read from abstracts or from others' tables. Another 8 measured centres have no finished calculation.", "known_error": "In tests in HSE06 on a few centres, the largest coupling of the atom with the most spin changed by up to 7% in a cell twice as large (5 centres, in SiC, AlN, Si₃N₄ and HfO₂), by up to 3% with a higher cutoff and finer grids (9 centres), and by under 1% when relaxed further (10). In the first two of those tests, weaker couplings changed by up to 11% and 6%. All of those were at the Γ point. For five more centres in smaller cells of InGaZnO₄, In₂O₃ and ZnO, three of them at a mean-value point, the higher cutoff and finer grids changed none by over 4%. In narrower gaps the spin reaches further, and the errors are larger: for Se⁺ in Si, in PBEsol, 512 sites on a mesh changed the nearest Si's coupling by about 20%, and a weaker one by over a factor of two. Each PAW file was tested on a few small radicals or free ions, against all-electron X2C in PySCF in the same functional, with the coupling's operator by our own code. Each isotope below has VASP's error in a for the worst test with s-like spin, and for the worst with pure p or d spin, whose a comes from polarisation alone, where there was such a test. Those errors are percentages of the all-electron HSE06 value, and a positive one lies on the side away from zero. With p or d spin, much of r²SCAN's and PBEsol's difference from HSE06 in a is this error in the core's treatment, so b and the atoms' spins compare the functionals more fairly. The field gradients weren't tested in that way. Quadrupole couplings of B, Zn, Ga, Ge and In may be somewhat off. Searching 61 defects again, with three times the random moves, found a lower state at 7 of their 183 stable charges (4%).", "definitions": "Couplings are for H = S·A·I, with the state's whole spin S, and include the sign of the isotope's magnetic moment. The isotropic part a is the contact term. The axial part b is half of the dipolar principal value of largest size, so an axial tensor has a + 2b along its axis and a − b across it. At g = 2, 28.0 MHz splits a line by 1 mT. Vzz is the electric field gradient's principal value of largest size, and η is |Vxx − Vyy|/|Vzz|. In the methods other than HSE06, b and Vzz are from the principal values whose axes lie nearest to HSE06's. An atom's spin is the net spin, in electrons, of all the space that is nearer to it than to any other atom, so a vacancy's is shared among its neighbours. The parts by angular momentum are those within its PAW sphere, which misses much of a diffuse orbital and can take in some of a neighbour's. Places are in Å from the defect's middle. They and the axes are in the Cartesian frame of the primitive cell below. A small v is a vacancy.", "notes": ["Spin lies in the d shell of Y. Except in high-spin d⁵ and octahedral d³, the missing orbital term can change its couplings by up to a factor of three, or even their sign.", "A small a of Zr is rough, and wasn't used in finding the point group. The couplings were calculated with VASP's fine grid doubled. "], "structure_in_HSE06": {"in_words": "One Zr lies 0.31 Å from a 6-fold site of Y, with 7 O at 2.06 to 2.50 Å. One O lies between the sites, with 1 Zr at 2.06 Å, 3 Y at 2.26 to 2.28 Å and 6 O at 2.52 to 2.72 Å. Those two atoms are 2.06 Å apart.", "atoms_as_element_x_y_z_spin": ["Zr -0.67 0.61 0.49 0.00", "O 0.67 -0.61 -0.49 0.00", "O 0.70 -0.04 1.99 0.00", "O -1.81 -0.53 -0.93 0.00", "O 0.75 1.97 -0.36 0.00", "O -1.91 2.16 -0.53 0.04", "O -1.98 -0.64 1.84 0.00", "Y 2.05 -1.72 0.91 0.00", "Y -0.35 -2.09 -1.85 0.00", "Y 2.03 0.65 -1.82 0.00", "O -1.58 2.15 2.24 0.00", "O 1.23 -3.20 -0.58 0.00", "O 0.67 -0.59 -3.19 0.00", "O 3.39 -0.71 -0.58 0.00"]}, "spin_on_all_atoms_by_element": {"HSE06": {"O": 0.38, "Y": 0.61, "Zr": 0.0}, "DD-PBE0": {"O": 0.39, "Y": 0.61, "Zr": 0.0}, "r²SCAN": {"O": 0.39, "Y": 0.61, "Zr": 0.0}, "PBEsol": {"O": 0.4, "Y": 0.6, "Zr": 0.0}}, "isotopes": {"⁹¹Zr": {"I": "5/2", "γ/2π_MHz/T": -3.975, "Q_barn": -0.176, "natural_abundance_percent": 11.22, "tests_on_radicals": {"with pure d spin": {"all_electron_a_in_HSE06_MHz": 241, "VASP's_error_percent": {"HSE06": 16, "r²SCAN": 58}}, "with s-like spin": {"all_electron_a_in_HSE06_MHz": -255, "VASP's_error_percent": {"HSE06": -12, "r²SCAN": -9, "PBEsol": -10}}, "VASP's_error_in_b_in_HSE06_percent": 0}}, "¹⁷O": {"I": "5/2", "γ/2π_MHz/T": -5.774, "Q_barn": -0.0256, "natural_abundance_percent": 0.038, "tests_on_radicals": {"with s-like spin": {"all_electron_a_in_HSE06_MHz": -275, "VASP's_error_percent": {"HSE06": 3, "r²SCAN": 15, "PBEsol": 6}}, "with pure p spin": {"all_electron_a_in_HSE06_MHz": -58.8, "VASP's_error_percent": {"HSE06": 5, "r²SCAN": 69, "PBEsol": 19}}, "VASP's_error_in_b_in_HSE06_percent": 2}}, "⁸⁹Y": {"I": "1/2", "γ/2π_MHz/T": -2.095, "natural_abundance_percent": 100.0, "tests_on_radicals": {"with pure d spin": "none", "with s-like spin": {"all_electron_a_in_HSE06_MHz": -782, "VASP's_error_percent": {"HSE06": 3, "r²SCAN": 4, "PBEsol": 3}}, "VASP's_error_in_b_in_HSE06_percent": 8}}}, "about_the_shells": "No symmetry was imposed on the runs. The approximate point group has those of the crystal's operations that keep the nearby atoms within 0.07 Å (0.2 Å in a flexible network, if its bonds match), and the main spins and their couplings within 15%, in HSE06 or on a mesh if one was run. Spins and tensors are averaged over it, since the supercell and its k-point often have less symmetry than the defect. Where they split like nuclei by more than that, the group found is too low. A shell is the nuclei of one element that lie about as far from the defect's middle and whose principal values match within about 5% of the largest, by symmetry or by chance. Its values are their mean, and its place, neighbours and axis are those of one of them. Only the defect's own atoms, those with the most spin and the most strongly coupled are given, and none that lies nearly as close to the defect's image in the next cell. The values are for one frozen structure, whose spin can be gathered on fewer atoms than ESR finds. A real centre that hops or tunnels between like distortions shows their average, and one on another of the host's sites may differ.", "approximate_point_group": "C1", "shells": [{"nucleus": "⁹¹Zr", "count": 1, "role": "the defect's own", "place_Å": "-0.67 0.61 0.49", "from_the_nearest_atom_with_the_most_spin_Å": 3.51, "neighbours": "7 O at 2.06 to 2.50 Å", "spin_on_each_atom": {"HSE06": 0.002, "DD-PBE0": 0.002, "r²SCAN": 0.002, "PBEsol": 0.003}, "spin_in_its_sphere_in_HSE06": {"s": 0.001, "d": 0.001}, "isotropic_a_MHz": {"HSE06": -3.38, "DD-PBE0": -3.96, "r²SCAN": -3.21, "PBEsol": -5.3}, "axial_b_MHz": {"HSE06": -0.18, "DD-PBE0": -0.19, "r²SCAN": -0.18, "PBEsol": -0.2}, "principal_values_in_HSE06_MHz": [-3.75, -3.27, -3.13], "axis_of_b_in_HSE06": "0.87 -0.42 0.25", "quadrupole_coupling_eQVzz/h_MHz": {"HSE06": -22.9, "DD-PBE0": -23.0, "r²SCAN": -22.8, "PBEsol": -22.0}, "η_in_HSE06": 0.97}, {"nucleus": "¹⁷O", "count": 1, "role": "the defect's own", "place_Å": "0.67 -0.61 -0.49", "from_the_nearest_atom_with_the_most_spin_Å": 4.43, "neighbours": "1 Zr at 2.06 Å and 3 Y at 2.26 to 2.28 Å", "spin_on_each_atom": {"HSE06": 0.0, "DD-PBE0": 0.0, "r²SCAN": 0.0, "PBEsol": 0.0}, "isotropic_a_MHz": {"HSE06": -0.08, "DD-PBE0": -0.07, "r²SCAN": -0.11, "PBEsol": -0.28}, "core's_part_of_a_in_HSE06_MHz": 0.01, "axial_b_MHz": {"HSE06": -0.04, "DD-PBE0": -0.04, "r²SCAN": -0.04, "PBEsol": -0.04}, "principal_values_in_HSE06_MHz": [-0.16, -0.07, -0.01], "quadrupole_coupling_eQVzz/h_MHz": {"HSE06": 1.45, "DD-PBE0": 1.45, "r²SCAN": 1.46, "PBEsol": 1.34}, "η_in_HSE06": 0.57}, {"nucleus": "⁸⁹Y", "count": 1, "role": "the one with the most spin in HSE06", "place_Å": "-3.24 0.90 -1.89", "neighbours": "6 O at 2.24 to 2.36 Å", "spin_on_each_atom": {"HSE06": 0.176, "DD-PBE0": 0.176, "r²SCAN": 0.176, "PBEsol": 0.166}, "spin_in_its_sphere_in_HSE06": {"s": 0.011, "p": 0.021, "d": 0.089, "f": 0.003}, "isotropic_a_MHz": {"HSE06": -46.3, "DD-PBE0": -46.3, "r²SCAN": -44.0, "PBEsol": -50.6}, "axial_b_MHz": {"HSE06": -2.35, "DD-PBE0": -2.42, "r²SCAN": -2.34, "PBEsol": -2.14}, "principal_values_in_HSE06_MHz": [-51.0, -44.1, -43.8], "axis_of_b_in_HSE06": "-0.53 0.62 0.58"}, {"nucleus": "⁸⁹Y", "count": 1, "place_Å": "-3.15 3.35 0.96", "from_the_nearest_atom_with_the_most_spin_Å": 3.76, "neighbours": "6 O at 2.26 to 2.38 Å", "spin_on_each_atom": {"HSE06": 0.141, "DD-PBE0": 0.141, "r²SCAN": 0.138, "PBEsol": 0.129}, "spin_in_its_sphere_in_HSE06": {"s": 0.006, "p": 0.022, "d": 0.066, "f": 0.004}, "isotropic_a_MHz": {"HSE06": -25.1, "DD-PBE0": -25.3, "r²SCAN": -22.1, "PBEsol": -26.5}, "axial_b_MHz": {"HSE06": -2.91, "DD-PBE0": -2.96, "r²SCAN": -3.07, "PBEsol": -2.61}, "principal_values_in_HSE06_MHz": [-30.9, -22.7, -21.7], "axis_of_b_in_HSE06": "0.68 0.51 0.52"}, {"nucleus": "⁸⁹Y", "count": 1, "place_Å": "-5.68 3.75 -1.90", "from_the_nearest_atom_with_the_most_spin_Å": 3.75, "neighbours": "6 O at 2.23 to 2.38 Å", "spin_on_each_atom": {"HSE06": 0.14, "DD-PBE0": 0.14, "r²SCAN": 0.137, "PBEsol": 0.128}, "spin_in_its_sphere_in_HSE06": {"s": 0.006, "p": 0.022, "d": 0.064, "f": 0.004}, "isotropic_a_MHz": {"HSE06": -24.5, "DD-PBE0": -24.7, "r²SCAN": -21.5, "PBEsol": -25.7}, "axial_b_MHz": {"HSE06": -2.95, "DD-PBE0": -3.0, "r²SCAN": -3.11, "PBEsol": -2.65}, "principal_values_in_HSE06_MHz": [-30.4, -22.0, -21.0], "axis_of_b_in_HSE06": "0.53 -0.51 0.68"}, {"nucleus": "⁸⁹Y", "count": 1, "place_Å": "-6.07 0.89 0.60", "from_the_nearest_atom_with_the_most_spin_Å": 3.77, "neighbours": "6 O at 2.22 to 2.38 Å", "spin_on_each_atom": {"HSE06": 0.13, "DD-PBE0": 0.13, "r²SCAN": 0.127, "PBEsol": 0.12}, "spin_in_its_sphere_in_HSE06": {"s": 0.005, "p": 0.019, "d": 0.06, "f": 0.004}, "isotropic_a_MHz": {"HSE06": -21.8, "DD-PBE0": -22.0, "r²SCAN": -18.8, "PBEsol": -23.4}, "axial_b_MHz": {"HSE06": -2.65, "DD-PBE0": -2.7, "r²SCAN": -2.78, "PBEsol": -2.39}, "principal_values_in_HSE06_MHz": [-27.1, -19.6, -18.6], "axis_of_b_in_HSE06": "0.50 0.69 -0.52"}, {"nucleus": "¹⁷O", "count": 1, "place_Å": "-4.06 4.71 -0.59", "from_the_nearest_atom_with_the_most_spin_Å": 4.11, "neighbours": "4 Y at 2.21 to 2.32 Å", "spin_on_each_atom": {"HSE06": 0.069, "DD-PBE0": 0.07, "r²SCAN": 0.068, "PBEsol": 0.062}, "spin_in_its_sphere_in_HSE06": {"s": 0.002, "p": 0.014}, "isotropic_a_MHz": {"HSE06": -16.9, "DD-PBE0": -17.4, "r²SCAN": -19.0, "PBEsol": -14.6}, "core's_part_of_a_in_HSE06_MHz": 2.29, "axial_b_MHz": {"HSE06": -3.68, "DD-PBE0": -3.78, "r²SCAN": -4.05, "PBEsol": -3.07}, "principal_values_in_HSE06_MHz": [-24.3, -13.5, -13.0], "axis_of_b_in_HSE06": "0.21 0.97 -0.10", "quadrupole_coupling_eQVzz/h_MHz": {"HSE06": 0.99, "DD-PBE0": 1.01, "r²SCAN": 1.07, "PBEsol": 0.99}, "η_in_HSE06": 0.81}, {"nucleus": "¹⁷O", "count": 1, "place_Å": "-4.50 1.80 1.94", "from_the_nearest_atom_with_the_most_spin_Å": 4.13, "neighbours": "4 Y at 2.21 to 2.29 Å", "spin_on_each_atom": {"HSE06": 0.064, "DD-PBE0": 0.065, "r²SCAN": 0.063, "PBEsol": 0.057}, "spin_in_its_sphere_in_HSE06": {"s": 0.002, "p": 0.013}, "isotropic_a_MHz": {"HSE06": -14.6, "DD-PBE0": -15.0, "r²SCAN": -16.5, "PBEsol": -12.7}, "core's_part_of_a_in_HSE06_MHz": 2.04, "axial_b_MHz": {"HSE06": -3.29, "DD-PBE0": -3.38, "r²SCAN": -3.66, "PBEsol": -2.75}, "principal_values_in_HSE06_MHz": [-21.2, -11.5, -11.1], "axis_of_b_in_HSE06": "0.16 -0.23 0.96", "quadrupole_coupling_eQVzz/h_MHz": {"HSE06": -0.86, "DD-PBE0": -0.87, "r²SCAN": -0.92, "PBEsol": -0.85}, "η_in_HSE06": 0.78}], "agreement_between_methods": {"about": "Each is against HSE06. The overlap is 1 − Σ|s − s′|/Σ(|s| + |s′|) over all atoms, and is 1 where their spins are the same. The counts and the mean are over the shells above that have a principal value of 5 MHz or more in HSE06, and the mean is of the changes' sizes, in the principal value whose axis lies nearest to that of HSE06's largest. DD-PBE0 has nearly HSE06's share of exact exchange in this host, so their agreement is little test.", "DD-PBE0": {"overlap_of_the_atoms'_spins": 1.0, "shells_with_the_same_sign_of_a": "6 of 6", "same_strongest_shell": true, "mean_change_in_the_largest_principal_value_percent": 2}, "r²SCAN": {"overlap_of_the_atoms'_spins": 0.98, "shells_with_the_same_sign_of_a": "6 of 6", "same_strongest_shell": true, "mean_change_in_the_largest_principal_value_percent": 9}, "PBEsol": {"overlap_of_the_atoms'_spins": 0.92, "shells_with_the_same_sign_of_a": "6 of 6", "same_strongest_shell": true, "mean_change_in_the_largest_principal_value_percent": 7}}, "host_crystal": {"space_group": "Ia-3", "primitive_cell_Å": ["5.3045 5.3045 5.3045", "5.3045 -5.3045 -5.3045", "-5.3045 5.3045 -5.3045"], "supercell_matrix": [[-1, 1, 0], [0, -1, 1], [1, 2, 1]], "nearest_image_Å": 15}, "run_times": ["a rough start in PBEsol or PBEsol+U, an HSE06 relaxation, and the couplings in HSE06 and then in the three other methods, in VASP (161 atoms): 8,236 s on 32 vCPUs (AMD EPYC)."]}